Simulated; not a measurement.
{"formula": "Sr3CrN4", "space_group": "Pmn2_1", "property": "relaxed structure and formation energy", "method": {"name": "r²SCAN", "program": "dft", "known_error": "On compounds other than oxides and halides in our tests, it missed measured formation enthalpies by 0.06 eV per atom and volumes by 1.6% on average. Its competing phases and elements may have used any of our builds. Put on one zero, their energies agreed within 0.13 meV per atom in nine of ten, but about one magnetic run in fifty ended in another state."}, "notes": ["The hull is built from a list of measured and predicted phases of these elements, in the same method. Most of those were relaxed by a learned potential and then loosely by DFT, which in a few left the potential's cell as it was.", "In our tests the cohesive energies of 22 transition metals missed by 0.4 eV per atom on average, and a compound carries its elements' errors in proportion.", "A label such as Sr1 counts that element's sites, in the structure's order.", "The formation energy is relative to fcc Sr (ferromagnetic in r²SCAN, unlike the real metal; the moments lower that metal by about 8 meV per Sr atom), antiferromagnetic bcc Cr and N₂ molecules.", "The gap in r²SCAN is typically 20 to 30% too narrow, by our tests."], "caution": "Some of these results are doubtful; see the notes after them.", "values": {"formation_energy_eV_per_atom": -0.915, "energy_above_hull_meV_per_atom": 169, "cohesive_energy_eV_per_atom": 4.42, "band_gap_eV": 1.68, "gap_is_direct": false, "least_direct_gap_eV": 1.76, "density_g_per_cm3": 4.24, "volume_Å3_per_atom": 18.15, "magnetic_order": "none", "dimensions_of_bonding": 3, "is_polar": true, "nearest_neighbours_Å": {"Cr–N": 1.71, "Sr–N": 2.34}, "neighbours": {"Sr1": "5 N (1 at 2.35 and 4 at 2.65 to 2.90 Å) [distorted SrN₅ trigonal bipyramid]", "Sr2": "5 N (4 at 2.34 to 2.58 and 1 at 3.03 Å)", "Cr": "4 N (1 at 1.71 and 3 at 1.77 Å) [CrN₄ tetrahedron, angles 104 to 116°]", "N1": "1 Cr at 1.77 Å and 4 Sr (2 at 2.55, 1 at 2.66 and 1 at 2.90 Å)", "N2": "1 Cr at 1.71 Å and 3 Sr (2 at 2.34 and 1 at 2.35 Å)", "N3": "1 Cr at 1.77 Å and 4 Sr (3 at 2.56 to 2.65 and 1 at 3.03 Å)"}, "shortest_distances_of_other_pairs_Å": {"Sr–Cr": 3.29, "Sr–Sr": 3.58}, "lowest_mixture_of_other_formulas": [{"formula": "Sr5Cr2N7", "space_group": "P-1", "share_of_atoms": 0.75, "formation_energy_eV_per_atom": -1.092, "structure_is_by_analogy": true}, {"formula": "Sr5CrN5", "space_group": "C2/m", "share_of_atoms": 0.196, "formation_energy_eV_per_atom": -0.972, "structure_is_by_analogy": true}, {"formula": "SrN2", "space_group": "I4/mmm", "share_of_atoms": 0.054, "formation_energy_eV_per_atom": -0.654, "structure_is_from": "the Materials Project"}], "energy_above_that_mixture_meV_per_atom": 130}, "measured": ["Measured on Sr3CrN4 (Pbca): volume 17.02 Å³/atom (293 K, diffraction)."], "structure": {"cell": {"a": 7.723, "b": 6.824, "c": 5.509}, "sites": [["Sr", "2a", 0, 0.1289, 0], ["Sr", "4b", 0.24, 0.3272, 0.4994], ["Cr", "2a", 0, 0.8168, 0.4544], ["N", "2a", 0, 0.0703, 0.5221], ["N", "2a", 0, 0.8055, 0.145], ["N", "4b", 0.194, 0.6975, 0.5413]], "relaxed_in": "r²SCAN", "before_relaxation": {"source": "a guess, made by putting other elements into a known structure and scaling its cell", "space_group": "Pmn2_1", "cell": {"a": 7.786, "b": 6.763, "c": 5.673}, "sites": [["Sr", "2a", 0, 0.1439, 0], ["Sr", "4b", 0.2438, 0.3259, 0.4989], ["Cr", "2a", 0, 0.8213, 0.4712], ["N", "2a", 0, 0.0907, 0.5534], ["N", "2a", 0, 0.816, 0.1469], ["N", "4b", 0.2042, 0.6912, 0.5598]]}}, "notes_on_the_results": {"notes": ["DFT reaches this structure both by itself and after a learned potential has taken the relaxation's first steps. No distortion of lower symmetry was looked for, except any that an order of spins or orbitals brings, so the crystal may be unstable against one.", "In a separate calculation of its elastic constants at 0 K, a strain lowered the structure's energy, so it came out mechanically unstable. These values are for it undistorted.", "Through its 5 N, each Sr shares edges with 4 Sr and 1 Cr, and corners with 6 Sr (Sr–N–Sr 93 to 163°) and 3 Cr. Through its 4 N, Cr shares edges with 3 Sr, and corners with 9 Sr.", "The crystal lies 169 meV per atom above another structure of this formula, a measured one (COD 8100364) in space group Pbca. That structure has a formation energy of −1.084 eV per atom and 17.1 Å³ per atom, and is listed with 64 atoms in its primitive cell. On its own mesh of k-points, that structure's gap is 1.9 eV in r²SCAN.", "No moments survive from a start with parallel spins.", "The band gap is indirect, from the zone-boundary point k = (0, 0.5, 0) to a point near k = (0, 0.5, 0.29). The least direct gap lies at a point near k = (0, 0.5, 0.24). Here k is in the reciprocal axes of the conventional cell."]}, "run_times": {"relaxation_and_ground_state": ["The learned potential PET-OMat, first guess at the structure, which DFT may not use (16 atoms): 12 s on 4 vCPUs (AMD EPYC).", "r²SCAN single point, 3 runs (16 atoms): from 22 s to 29 s (both of those: 36 k-points, spin-polarised) on 4 vCPUs (AMD EPYC), summing to 75 s.", "r²SCAN relaxation, 2 runs (16 atoms): 18 s (36 k-points, 5 steps) and 19 s (24 k-points, 6 steps) on 4 vCPUs (AMD EPYC).", "r²SCAN single point with band energies, 2 runs (16 atoms, 36 k-points): 12 s (bands at 49 k-points) and 16 s (bands at 74 k-points) on 16 vCPUs (AMD EPYC).", "r²SCAN single point with band energies (16 atoms, 36 k-points, bands at 31 k-points): 25 s on 4 vCPUs (AMD EPYC).", "Together these used 17 vCPU-minutes."]}}